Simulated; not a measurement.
{"formula": "Pt3Sn4", "space_group": "R-3m", "property": "plasma frequency and Fermi velocity", "method": {"name": "r²SCAN", "program": "The DFT code and BoltzTraP2 26.3.1", "known_error": "In our tests on 28 metals, its plasma frequencies missed the measured ones by 13% in the median and were mostly too high, most of all in the magnets Fe and FeSn, at 1.7 and 2.6 times the measured."}, "notes": ["BoltzTraP2 interpolated the bands from 144 irreducible k-points. The sums over the Fermi surface are at 300 K, without spin–orbit coupling. The plasma frequency is Drude's, unscreened. All electrons are taken to have one mean free path λ, which isn't calculated. Correlations that make electrons heavier are left out."], "values": {"plasma_frequency_eV": 6.09, "rms_fermi_velocity_1e5_m_per_s": 9.93, "resistivity_times_mean_free_path_1e-16_ohm_m2": 13.5, "lowest_plasma_frequency_eV": 4.6, "highest_plasma_frequency_eV": 6.72, "resistivity_times_mean_free_path_along_best_axis_1e-16_ohm_m2": 11.2, "resistivity_times_mean_free_path_along_worst_axis_1e-16_ohm_m2": 23.1}, "structure": {"cell": {"a": 4.296, "c": 27.932}, "sites": [["Pt", "3a", 0, 0, 0], ["Pt", "6c", 0, 0, 0.0985], ["Sn", "6c", 0, 0, 0.1999], ["Sn", "6c", 0, 0, 0.3799]], "relaxed_in": "r²SCAN", "starting_structure": "a calculated one from the Alexandria database"}, "ground_state": {"method": "r²SCAN", "program": "dft", "energy_above_hull_meV_per_atom": 14, "magnetic_order": "none"}, "notes_on_the_results": {"notes": ["The plasma frequency is 6.72 eV in the ab plane and 4.60 along c, with a root mean square of 6.09. On their own k-mesh, these sums have 0.31 states per eV and atom at the Fermi level.", "The resistivity times λ is 11.2 × 10⁻¹⁶ Ω m² in the ab plane and 23.1 along c, with a harmonic mean of 13.5."]}, "run_times": {"this_property": ["r²SCAN single point with band energies, 2 runs (7 atoms, 392 k-points): 13 s (bands at 66 k-points) and 18 s (bands at 144 k-points) on 4 vCPUs (AMD EPYC).", "r²SCAN single point with band energies (7 atoms, 392 k-points, bands at 320 k-points): 8 s on 16 vCPUs (AMD EPYC).", "BoltzTraP2, band interpolation and Boltzmann transport, 2 runs (7 atoms, 6 bands): 13 s (66 irreducible k-points) and 13 s (144 irreducible k-points) on 4 vCPUs (AMD EPYC).", "Together these used 5.9 vCPU-minutes."]}}